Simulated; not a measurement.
{"formula": "Ti2NiRu", "space_group": "P4/mmm", "property": "magnetic moments under pressure", "method": {"name": "r²SCAN, from cells of slightly less and more volume with the shape and atoms relaxed, at 0 K", "program": "dft", "known_error": "In our tests of r²SCAN on three strongly magnetic metals, the net moment's fall with pressure was within 12% of the measured one in two of them, but three times too small in YFe₂, and in 29 crystals whose d ln m/d ln V was 1 or more, another meta-GGA found no magnetic order in half, and typically differed by a factor of two in the rest."}, "notes": ["The remaining notes are on the crystal's structure and ground state.", "r²SCAN can give a metal moments that are too large, or that the real one lacks, and can choose the wrong order."], "structure": {"cell": {"a": 3.068, "c": 5.924}, "sites": [["Ti", "2g", 0, 0, 0.2448], ["Ni", "1c", 0.5, 0.5, 0], ["Ru", "1d", 0.5, 0.5, 0.5]], "relaxed_in": "r²SCAN", "starting_structure": "a calculated one from the Alexandria database"}, "values": {"log_moment_slope_with_log_volume": 2.12, "hydrostatic_bulk_modulus_GPa": 193}, "ground_state": {"method": "r²SCAN", "program": "dft", "energy_above_hull_meV_per_atom": 40, "magnetic_order": "antiferromagnetic"}, "notes_on_the_results": {"notes": ["With 2% less and more volume (steps of 0.02 in ln V), and the shape and atoms relaxed, in the same magnetic order, the pressure changes by +4.03 and −3.71 GPa, which is a bulk modulus of 193 GPa. Each 1% of volume changes a by 0.30% and c by 0.40%.", "The integral of the spin density's size, which is 0.28 μB per atom, changes by −4.39% when squeezed and by +4.07% when stretched, so d ln m/d ln V is 2.12."]}, "run_times": {"this_property": ["r²SCAN relaxation in a fixed cell, 5 runs (8 atoms, 864 k-points, spin-polarised): from 9 s (1 step) to 27 s (3 steps) on 16 vCPUs, summing to 73 s."]}}